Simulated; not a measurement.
{"formula": "Ca2Ag3AsO6", "space_group": "C2/m", "property": "infrared spectrum", "method": {"name": "r²SCAN, from the harmonic vibrations at Γ and the Born charges", "program": "dft", "known_error": "In our tests of r²SCAN on 200 measured infrared and Raman lines of 41 crystals, half of the frequencies were within 1.6% and nine in ten within 7%, soft ones worst, but no intensity was compared with a measurement."}, "notes": ["By symmetry, the optical modes are 7Ag + 8Bg, seen in Raman spectra alone; and 7Au + 11Bu, seen in infrared spectra alone.", "Only a few kinds of bond are examined in naming a mode's motion, so it may also stretch others.", "The lines are at their harmonic, transverse frequencies. Stability away from Γ wasn't calculated. Intensities are areas, averaged over directions and for a mole of the formula as it's written. A relative one has the largest as 100, and is null where symmetry forbids the line. Brackets give the direction of the field that is absorbed. Only the main shares of the kinetic energy are given.", "The remaining notes are on the crystal's structure and ground state.", "r²SCAN puts Cu's and Ag's filled d levels too high, so such a compound's gap is typically 0.8 to 1.5 eV too narrow, and can close."], "structure": {"cell": {"a": 5.698, "b": 9.957, "c": 6.441, "beta": 108.19}, "sites": [["Ag", "2a", 0, 0, 0], ["Ag", "4g", 0, 0.3586, 0], ["Ca", "4h", 0, 0.1669, 0.5], ["As", "2d", 0, 0.5, 0.5], ["O", "4i", 0.1678, 0, 0.3358], ["O", "8j", 0.078, 0.3629, 0.336]], "relaxed_in": "r²SCAN", "starting_structure": "a calculated one from the Alexandria database"}, "values": {"infrared_active_lines": 18, "strongest_line_cm-1": 543, "its_intensity_km_per_mol": 2546, "total_intensity_km_per_mol": 7032, "highest_polar_longitudinal_frequency_cm-1": 682, "lines": [{"frequency_cm-1": 23, "symmetry": "Bg", "relative_intensity": null, "raman_active": true, "kinetic_energy": "Ag 62%, Ca 28%"}, {"frequency_cm-1": 55, "symmetry": "Au (∥ b)", "relative_intensity": 0, "raman_active": false, "kinetic_energy": "Ag 100%"}, {"frequency_cm-1": 80, "symmetry": "Bu (⊥ b)", "relative_intensity": 0, "raman_active": false, "kinetic_energy": "Ag 98%"}, {"frequency_cm-1": 81, "symmetry": "Bg", "relative_intensity": null, "raman_active": true, "kinetic_energy": "Ca 48%, Ag 38%"}, {"frequency_cm-1": 95, "symmetry": "Au (∥ b)", "relative_intensity": 0, "raman_active": false, "kinetic_energy": "Ag 44%, Ca 21%, As 18%"}, {"frequency_cm-1": 97, "symmetry": "Bu (⊥ b)", "relative_intensity": 0, "raman_active": false, "kinetic_energy": "Ag 46%, Ca 20%, As 17%"}, {"frequency_cm-1": 121, "symmetry": "Ag", "relative_intensity": null, "raman_active": true, "kinetic_energy": "Ag 100%"}, {"frequency_cm-1": 135, "symmetry": "Bg", "relative_intensity": null, "raman_active": true, "kinetic_energy": "Ag 83%, O 16%"}, {"frequency_cm-1": 157, "symmetry": "Bu (⊥ b)", "relative_intensity": 0, "raman_active": false, "kinetic_energy": "Ag 86%"}, {"frequency_cm-1": 175, "symmetry": "Bu (⊥ b)", "relative_intensity": 2, "raman_active": false, "kinetic_energy": "Ca 76%, As 18%"}, {"frequency_cm-1": 283, "symmetry": "Bg", "relative_intensity": null, "raman_active": true, "kinetic_energy": "O 74%, Ca 25%"}, {"frequency_cm-1": 298, "symmetry": "Ag", "relative_intensity": null, "raman_active": true, "kinetic_energy": "Ca 92%"}, {"frequency_cm-1": 300, "symmetry": "Au (∥ b)", "relative_intensity": 15, "raman_active": false, "kinetic_energy": "Ca 63%, As 25%"}, {"frequency_cm-1": 300, "symmetry": "Bg", "relative_intensity": null, "raman_active": true, "kinetic_energy": "Ca 87%"}, {"frequency_cm-1": 307, "symmetry": "Bu (⊥ b)", "relative_intensity": 13, "raman_active": false, "kinetic_energy": "Ca 57%, As 28%"}, {"frequency_cm-1": 314, "symmetry": "Bu (⊥ b)", "relative_intensity": 0, "raman_active": false, "kinetic_energy": "As 56%, Ag 32%"}, {"frequency_cm-1": 319, "symmetry": "Ag", "relative_intensity": null, "raman_active": true, "kinetic_energy": "O 96%"}, {"frequency_cm-1": 358, "symmetry": "Bg", "relative_intensity": null, "raman_active": true, "kinetic_energy": "O 86%"}, {"frequency_cm-1": 377, "symmetry": "Au (∥ b)", "relative_intensity": 5, "raman_active": false, "kinetic_energy": "O 92%"}, {"frequency_cm-1": 387, "symmetry": "Bu (⊥ b)", "relative_intensity": 35, "raman_active": false, "kinetic_energy": "O 72%, As 25%"}, {"frequency_cm-1": 387, "symmetry": "Au (∥ b)", "relative_intensity": 15, "raman_active": false, "kinetic_energy": "O 84%, As 16%"}, {"frequency_cm-1": 439, "symmetry": "Bu (⊥ b)", "relative_intensity": 32, "raman_active": false, "kinetic_energy": "O 79%, As 17%", "motion": "stretches As–O"}, {"frequency_cm-1": 440, "symmetry": "Au (∥ b)", "relative_intensity": 43, "raman_active": false, "kinetic_energy": "O 79%, As 20%", "motion": "stretches As–O"}, {"frequency_cm-1": 446, "symmetry": "Ag", "relative_intensity": null, "raman_active": true, "kinetic_energy": "O 98%", "motion": "stretches As–O"}, {"frequency_cm-1": 447, "symmetry": "Bg", "relative_intensity": null, "raman_active": true, "kinetic_energy": "O 96%"}, {"frequency_cm-1": 524, "symmetry": "Bu (⊥ b)", "relative_intensity": 10, "raman_active": false, "kinetic_energy": "O 98%", "motion": "stretches As–O"}, {"frequency_cm-1": 527, "symmetry": "Ag", "relative_intensity": null, "raman_active": true, "kinetic_energy": "O 98%"}, {"frequency_cm-1": 543, "symmetry": "Bu (⊥ b)", "relative_intensity": 100, "raman_active": false, "kinetic_energy": "O 81%"}, {"frequency_cm-1": 550, "symmetry": "Bg", "relative_intensity": null, "raman_active": true, "kinetic_energy": "O 91%"}, {"frequency_cm-1": 559, "symmetry": "Ag", "relative_intensity": null, "raman_active": true, "kinetic_energy": "O 100%"}, {"frequency_cm-1": 609, "symmetry": "Au (∥ b)", "relative_intensity": 2, "raman_active": false, "kinetic_energy": "O 99%", "motion": "stretches As–O"}, {"frequency_cm-1": 630, "symmetry": "Bu (⊥ b)", "relative_intensity": 4, "raman_active": false, "kinetic_energy": "O 95%", "motion": "stretches As–O"}, {"frequency_cm-1": 679, "symmetry": "Ag", "relative_intensity": null, "raman_active": true, "kinetic_energy": "O 100%", "motion": "stretches As–O"}]}, "ground_state": {"method": "r²SCAN", "program": "dft", "energy_above_hull_meV_per_atom": 62, "magnetic_order": "none"}, "notes_on_the_results": {"notes": ["The Born charges, as means over directions and each element's atoms, are 0.95 for Ag, 2.49 for Ca, 4.78 for As and −2.10 for O. A line's dipole needn't follow from the mean Born charges, since their principal values run from 0.27 to 1.86 for Ag and from −2.76 to −1.50 for O."]}, "run_times": {"this_property": ["r²SCAN DFPT Γ-point phonons, permittivity and Born charges with their ground state (12 atoms, 100 k-points, further k-points of its own for the field's response): 92 s on 16 vCPUs (Intel Xeon)."]}}